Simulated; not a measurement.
{"formula": "Cu2Nb8O21", "space_group": "C2/m", "property": "barrier to an ion's migration", "of": {"ion": "Cu", "charge": 1, "mechanism": "vacancy", "path": "the easiest"}, "method": {"name": "r²SCAN in a supercell, on paths from nudged elastic bands in the learned potential PET-MAD", "program": "The DFT code, with UPET 0.3.1 and ASE 3.30 for the paths", "known_error": ""}, "notes": ["The barrier is the least energy, above the lowest form of one isolated vacancy, at which the hops that were found join into an endless path. The energy to make the vacancy, its binding to other defects, and zero-point motion are left out.", "The supercell has 93 atoms and repeats every 10.2 Å, with the crystal's lattice held. The vacancy is made by removing Cu⁺, against a uniform background charge, so no polaron goes with it.", "The potential's own figures and the size corrections come from structures that the learned potential PET-MAD relaxed and DFT didn't. The potential was trained on r²SCAN, and has no notion of charge.", "Each energy has its own size correction, for the strain between the defect and its periodic copies, which the potential finds in a cell of 279 atoms.", "The limiting hop is that of DFT's path, and needn't be the one that sets the potential's own barrier.", "The search follows a limited number of forms and hops, and can miss a lower path.", "Fixed settings of the search for hops, unless a run says otherwise: BFGS relaxes the defect's forms to 0.015 eV/Å or for 150 steps, whichever comes first. Each hop is first relaxed halfway along, in up to 5 of the roomiest ways past the atoms in between. Only hops that may bear on a barrier, and a few more, get a band, by one of those ways. Another way gets one only if its middle lies below that band's top, so a lower way can be missed. A band starts with 5 to 9 images between its ends, and has springs of 1 eV/Å² and the improved tangent. FIRE moves it to 0.3 eV/Å or for 25 steps, and then, with its top image climbing and looser limits for the others, to 0.04 eV/Å or for 80 steps. A band that passes a resting place is split there. A top image that hasn't settled is then moved on its own, by BFGS. A hop is given up if its ends relax to other places, if over 0.12 eV/Å is left on its top image, or if an atom jumps over 2.2 Å between images. In a larger cell BFGS relaxes each form and saddle to 0.01 eV/Å or for 110 steps, with a saddle kept from moving along its unstable mode, or along its band if none is found. It counts as lost there if its fastest atom's distance to one of its 4 nearest neighbours changes by over 0.3 Å. Any band still running 120 minutes into the search is stopped, and so is any relaxation at 180 minutes.", "Fixed settings of the denser bands in PET-MAD: up to 12 hops that still have no saddle, and may decide the easiest path or the barrier that was asked for, get such bands from two starts, and keep the lower. Those have 7 to 35 images between their ends, whatever number the run has set, and springs of 5 eV/Å². FIRE moves them whole for up to 250 steps, and only then do their top images climb, by BFGS. They are given up 220 minutes into the search, and in this potential the search's other two limits on time are 180 minutes longer than usual.", "Fixed settings of DFT's correction of a hop: it takes up to 10 quasi-Newton steps, which start from the potential's force constants and move no atom over 0.2 Å. They end once the next is predicted to change the energy by under 0.02 eV, or 0.06 after the last that is allowed, and that change is added. A saddle whose first forces reach 0.15 eV/Å (rms) is also tested by a step off it, if any step is left.", "The remaining notes are on the crystal's structure and ground state.", "r²SCAN binds monovalent Cu in oxides too weakly against divalent Cu and the metal, by about 0.1 eV for each Cu atom in our test against measurement. So it makes Cu₂O unstable against CuO and Cu, though the real one is stable.", "r²SCAN puts Cu's and Ag's filled d levels too high, so such a compound's gap is typically 0.8 to 1.5 eV too narrow, and can close."], "structure": {"cell": {"a": 10.575, "b": 6.433, "c": 10.192, "beta": 100.25}, "sites": [["Cu", "4g", 0, 0.2497, 0], ["Nb", "4i", 0.0015, 0, 0.6857], ["Nb", "4i", 0.2445, 0, 0.9353], ["Nb", "4i", 0.3008, 0, 0.2725], ["Nb", "4i", 0.3797, 0, 0.666], ["O", "2c", 0, 0, 0.5], ["O", "4i", 0.0508, 0, 0.8899], ["O", "4i", 0.2028, 0, 0.7248], ["O", "4i", 0.3368, 0, 0.4898], ["O", "4i", 0.4119, 0, 0.8909], ["O", "8j", 0.046, 0.3144, 0.688], ["O", "8j", 0.1579, 0.1838, 0.3129], ["O", "8j", 0.2297, 0.3197, 0.8927]], "relaxed_in": "r²SCAN", "starting_structure": "a measured one from the Crystallography Open Database"}, "values": {"barrier_eV": 1.13, "path_crosses_the_crystal": "along b", "hops_calculated_in_DFT": [{"between": "two Cu sites", "length_Å": 3.21, "direction": "along b", "saddle_above_the_lowest_form_eV": 1.12}, {"between": "two Cu sites", "length_Å": 3.22, "direction": "along b", "saddle_above_the_lowest_form_eV": 1.13}], "neighbours_of_the_moving_ion": {"at_the_limiting_saddle": "2 O at 1.80 to 1.91 Å, 2 more O at 2.14 Å and 2 Nb at 2.43 to 2.73 Å", "nearest_other_atom_there": "O at 2.73 Å", "nearest_O_there_had_they_not_moved": "1.57 to 1.80 Å", "nearest_O_when_it_is_on_its_lattice_site": "4 at 2.08 Å"}, "size_correction_in_the_barrier_eV": -0.08, "by_the_learned_potential_alone": {"barrier_eV": 1.26, "energies_along_the_limiting_hop_without_size_correction_eV": [0.0, 0.24, 0.69, 1.06, 1.28, 1.06, 0.68, 0.24, 0.01], "limiting_hop_bows_by_Å": 0.9}}, "ground_state": {"method": "r²SCAN", "program": "dft", "energy_above_hull_meV_per_atom": 12, "magnetic_order": "none"}, "notes_on_the_results": {"notes": ["On the potential's vacancy and saddle, r²SCAN found forces of 0.16 eV/Å (rms). Relaxing them in r²SCAN moved atoms by up to 0.13 Å. That took 1 step for the vacancy and 1 step for the saddle.", "Of 4 candidate hops, the potential has a finished band for each. With no correction for the cell's size, it has the limiting hop's top at 1.28 eV. The lowest hops that this calculation left to the potential are one of 6.19 Å along ⟨110⟩, with its top at 3.80 eV by a path that bows 2.9 Å; one of 5.29 Å along a, at 4.68 eV by a path that bows 2.6 Å.", "By the potential alone, on structures that it relaxed and with its size corrections, joining hops into one network in the ab plane takes 2.5 eV more than its own easiest path. The search tries no hop longer than 6.3 Å, and that network's highest hop is nearly that long, so it may have missed a lower path. As the potential relaxes it, the path of that network's highest hop bows 2.9 Å, so there may be other ways between its ends, which weren't followed.", "No barrier is given for all three directions, since Cu's sites don't join up in all three directions by hops of up to 6.3 Å, the longest that the search follows.", "In the supercell the potential has 1.28 eV for the saddle that limits its own easiest path, and on the same structures, with no atom moved, a second potential, PET-OMat, has 1.38 eV."]}, "run_times": {"this_property": ["The learned potential PET-MAD, relaxations and nudged elastic bands for a vacancy's hops, then single points of the smaller cell in PET-OMat (92 atoms, at least 4 paths, minima and saddles relaxed again with 278 atoms): 72 min on 16 vCPUs (Intel Xeon).", "The learned potential PET-MAD, finite-difference Hessian to precondition DFT's steps, 3 runs (92 atoms): 99 s to 2.5 min each on 4 vCPUs, summing to 6.5 min.", "r²SCAN single point, 3 runs (92 atoms, 1 k-point, charged cell): 38 to 42 s each on 4 vCPUs (AMD EPYC), summing to 2.0 min.", "r²SCAN single point, 5 runs (92 atoms, 1 k-point, charged cell): 26 to 37 s each on 4 vCPUs (AMD EPYC), summing to 2.8 min.", "Together these used 20 vCPU-hours."]}}